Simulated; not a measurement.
{"formula": "La12MgNi5", "space_group": "Immm", "property": "relaxed structure and formation energy", "method": {"name": "r²SCAN", "program": "dft", "known_error": "On alloys and other crystals with few anions or none in our tests, it missed measured formation enthalpies by 0.05 eV per atom and volumes by 1.5% on average. Its competing phases and elements may have used any of our builds. Put on one zero, their energies agreed within 0.13 meV per atom in nine of ten, but about one magnetic run in fifty ended in another state."}, "notes": ["A learned potential took the relaxation's first steps, and DFT finished it. No distortion of lower symmetry was looked for, except any that an order of spins or orbitals brings, so the crystal may be unstable against one.", "The hull is built from a list of measured and predicted phases of these elements, in the same method. Most of those were relaxed by a learned potential and then loosely by DFT, which in a few left the potential's cell as it was.", "In our tests the cohesive energies of 22 transition metals missed by 0.4 eV per atom on average, and a compound carries its elements' errors in proportion.", "The states at the Fermi level are averaged over about 0.1 eV.", "A label such as La1 counts that element's sites, in the structure's order.", "The formation energy is relative to double hcp La, hcp Mg and ferromagnetic fcc Ni.", "Our list of phases has no other structure of this formula, so none was compared."], "values": {"formation_energy_eV_per_atom": -0.199, "energy_above_hull_meV_per_atom": 5, "cohesive_energy_eV_per_atom": 4.21, "band_gap_eV": 0.0, "states_at_fermi_level_per_eV_per_atom": 0.91, "unenhanced_sommerfeld_coefficient_mJ_per_K2_per_mol_of_atoms": 2.14, "density_g_per_cm3": 6.25, "volume_Å3_per_atom": 29.28, "magnetic_order": "none", "dimensions_of_bonding": 3, "is_polar": false, "nearest_neighbours_Å": {"Ni–Ni": 2.7, "La–Ni": 2.75, "La–Mg": 3.57}, "neighbours": {"La1": "2 Ni at 2.75 and 2.81 Å (85° apart), 10 La at 3.65 to 4.10 Å and 1 Mg at 3.73 Å [1 more Ni at 3.68 Å]", "La2": "3 Ni (1 at 2.78 and 2 at 2.93 Å), 1 Mg at 3.57 Å and 10 La at 3.65 to 3.97 Å", "La3": "4 Ni (2 at 2.93, 1 at 3.50 and 1 at 3.61 Å, the nearest two 55° apart), 10 La at 3.55 to 3.98 Å and 1 Mg at 3.84 Å", "Mg": "12 La (4 at 3.57, 4 at 3.73 and 4 at 3.84 Å) [icosahedron]", "Ni1": "8 La (4 at 2.81 and 4 at 3.50 Å)", "Ni2": "1 Ni at 2.70 Å and 8 La (2 at 2.75, 4 at 2.93 and 2 at 3.61 Å)", "Ni3": "1 Ni at 2.70 Å and 6 La (2 at 2.78 and 4 at 2.93 Å)"}, "lowest_mixture_of_other_formulas": [{"formula": "La12MgNi6", "space_group": "Im-3", "share_of_atoms": 0.384, "formation_energy_eV_per_atom": -0.224, "structure_is_from": "Alexandria"}, {"formula": "La7Ni3", "space_group": "P6_3mc", "share_of_atoms": 0.316, "formation_energy_eV_per_atom": -0.2, "structure_is_from": "the Materials Project"}, {"formula": "La23Mg4Ni7", "space_group": "P6_3mc", "share_of_atoms": 0.3, "formation_energy_eV_per_atom": -0.182, "structure_is_from": "the Materials Project"}], "energy_above_that_mixture_meV_per_atom": 5}, "structure": {"cell": {"a": 9.848, "b": 10.206, "c": 10.489}, "sites": [["La", "8l", 0, 0.1885, 0.3048], ["La", "8m", 0.3118, 0, 0.1739], ["La", "8n", 0.1938, 0.3263, 0], ["Mg", "2a", 0, 0, 0], ["Ni", "2c", 0.5, 0.5, 0], ["Ni", "4h", 0, 0.3679, 0.5], ["Ni", "4j", 0.5, 0, 0.3715]], "relaxed_in": "r²SCAN", "before_relaxation": {"source": "a calculated one from the Alexandria database", "space_group": "Immm", "cell": {"a": 9.824, "b": 10.199, "c": 10.506}, "sites": [["La", "8l", 0, 0.1882, 0.3001], ["La", "8m", 0.3108, 0, 0.1748], ["La", "8n", 0.1975, 0.325, 0], ["Mg", "2a", 0, 0, 0], ["Ni", "2c", 0.5, 0.5, 0], ["Ni", "4h", 0, 0.3667, 0.5], ["Ni", "4j", 0.5, 0, 0.3731]]}}, "notes_on_the_results": {"notes": ["The relaxed crystal is itself among the listed phases, one from Alexandria.", "No lower state came from starting with parallel or opposed spins."]}, "run_times": {"relaxation_and_ground_state": ["The learned potential PET-OMat, first guess at the structure, which DFT may not use (18 atoms): 10 s on 4 vCPUs (AMD EPYC).", "r²SCAN single point, 2 runs (18 atoms): 38 s (72 k-points, light settings) and 1.8 min (3×3×3 k-mesh, spin-polarised) on 4 vCPUs (Intel Xeon).", "r²SCAN single point, 19 runs (18 atoms): from 14 s to 2.7 min (both of those: 72 k-points, spin-polarised, light settings) on 16 vCPUs, summing to 16 min.", "r²SCAN relaxation (18 atoms, 72 k-points, 5 steps): 17 s on 16 vCPUs (AMD EPYC).", "r²SCAN single point with band energies (18 atoms, 96 k-points, bands at 107 k-points): 85 s on 16 vCPUs (Intel Xeon).", "Together these used 5.0 vCPU-hours."]}}